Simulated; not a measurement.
{"material": "amorphous Hf₀.₉Zn₀.₁O₁.₆₃N₀.₁₈ on GaN", "family": "amorphous insulators on GaN and silicon carbide", "design": {"channel": "GaN", "host": "Hf", "guest": "Zn", "share": 0.1, "nitrogen": 0.1}, "what": "one periodic stack of amorphous Hf₀.₉Zn₀.₁O₁.₆₃N₀.₁₈ and GaN(0001), with two interfaces", "formula": "Ga120Hf35Zn4H18N128O71", "method": "Quenched from the melt with the learned potential PET-MAD, and partly relaxed in r²SCAN with the channel's inner planes held. The barriers use this stack's line-up, HSE06 edges for the channel, and dielectric-dependent PBE0 edges for the vibrating glass. The channel is two mirrored halves, whose backs are capped with hydrogen and face each other across a gap.", "check_against_measurements": {"summary": "Barriers for holes were compared with 18 photoemission values from three groups, mostly of simple oxides on GaN. A change of insulator within one group's values was 0.63 eV off, against 1.03 eV for predicting no change, but among the metal oxides alone it was hardly better than predicting no change. Barriers for electrons failed the same check (1.6 eV off, no better than no change), and oxynitrides, the interface's own dipole and the other properties are unchecked.", "properties": {"barrier for holes": {"bar": "missed, with an error in a change of 0.63 eV, where 0.5 was allowed and predicting no change gives 1.03", "least_change_taken_as_resolved": "0.65 eV"}}, "failed": {"barrier for electrons": "an error in a change of 1.63 eV, against a bar of 0.50 and 1.60 for predicting no change"}}, "known_limit": "Against 12 measured cases on GaN and SiC, ten of this method's conduction edges were within about 0.8 eV, as often high as low. MgO's was about 3 eV too low, and that of an oxide of Al and Ti 1.5 eV too high. So a change in the barrier for electrons between insulators was no better than predicting none.", "caveats": ["By our own rule, a cell is partly crystallised if its cations' strongest Bragg peak is over half a perfect crystal's. Glassy ones have 0.15 to 0.4 of it, and some lie between.", "The hybrid's gaps of these glasses can miss those of real films by about 2 eV either way. Silica's is 9.9 eV against a measured 8.9 (Afanas'ev and Stesmans, 2000), and MgO's barriers on GaN are 2.3 eV for holes and 0.1 for electrons, against a measured 1.2 and 2.8 (Supardan and colleagues, 2019)."], "against_photoemission": "This very pair wasn't compared. In the check's HfO₂ on GaN, the barrier for holes is 0.31 eV above the median of 2 series of measurements (whose values span 1.3 eV). Nitrogen moves the valence edge, and this design may miss by another amount.", "quench_ps": 13.8, "partly_crystallised": false, "strongest_bragg_peak_of_the_cations": 0.242, "barriers_ev": {"electrons": 1.134, "holes": 0.83}, "r2scan_gap_at_one_k_point_ev": 2.263, "largest_force_left_ev_angstrom": 0.045, "structure_from_learned_potential": {"lattice_angstrom": [[9.567, 5.524, 0.0], [-9.567, 5.524, 0.0], [0.0, 0.0, 44.311]], "sites_fractional": [["Ga", 0.9975, 0.4993, 0.6331], ["Ga", 0.1634, 0.83, 0.6332], ["Ga", 0.9966, 0.9964, 0.6292], ["Ga", 0.161, 0.3265, 0.6341], ["Ga", 0.3293, 0.6629, 0.6333], ["Ga", 0.3261, 0.1638, 0.6327], ["Ga", 0.4939, 0.4983, 0.6335], ["Ga", 0.6628, 0.8326, 0.6327], ["Ga", 0.499, 0.9971, 0.6316], ["Ga", 0.6607, 0.3334, 0.6335], ["Ga", 0.8278, 0.6644, 0.6338], ["Ga", 0.8275, 0.1702, 0.634], ["N", 0.165, 0.6653, 0.6184], ["N", 0.3308, 0.9982, 0.6189], ["N", 0.1628, 0.1638, 0.6172], ["N", 0.3273, 0.4959, 0.6191], ["N", 0.4961, 0.8293, 0.6184], ["N", 0.4937, 0.3314, 0.6192], ["N", 0.6615, 0.6651, 0.6188], ["N", 0.8284, 0.0019, 0.6191], ["N", 0.661, 0.1673, 0.6185], ["N", 0.8292, 0.4988, 0.6195], ["N", 0.996, 0.8267, 0.6182], ["N", 0.9972, 0.3321, 0.6189], ["Ga", 0.1667, 0.6665, 0.5746], ["Ga", 0.3329, 0.9998, 0.5747], ["Ga", 0.1669, 0.1673, 0.5738], ["Ga", 0.3324, 0.4994, 0.575], ["Ga", 0.4993, 0.8324, 0.5744], ["Ga", 0.4993, 0.3331, 0.5749], ["Ga", 0.666, 0.6662, 0.5748], ["Ga", 0.8321, 0.0008, 0.5746], ["Ga", 0.6663, 0.1672, 0.5745], ["Ga", 0.8331, 0.5, 0.575], ["Ga", 0.9997, 0.8314, 0.5743], ["Ga", 0.0, 0.3332, 0.575], ["N", 0.0, 0.5, 0.5601], ["N", 0.1667, 0.8333, 0.5601], ["N", 0.0, 0.0, 0.5601], ["N", 0.1667, 0.3333, 0.5601], ["N", 0.3333, 0.6667, 0.5601], ["N", 0.3333, 0.1667, 0.5601], ["N", 0.5, 0.5, 0.5601], ["N", 0.6667, 0.8333, 0.5601], ["N", 0.5, 0.0, 0.5601], ["N", 0.6667, 0.3333, 0.5601], ["N", 0.8333, 0.6667, 0.5601], ["N", 0.8333, 0.1667, 0.5601], ["Ga", 0.0, 0.5, 0.516], ["Ga", 0.1667, 0.8333, 0.516], ["Ga", 0.0, 0.0, 0.516], ["Ga", 0.1667, 0.3333, 0.516], ["Ga", 0.3333, 0.6667, 0.516], ["Ga", 0.3333, 0.1667, 0.516], ["Ga", 0.5, 0.5, 0.516], ["Ga", 0.6667, 0.8333, 0.516], ["Ga", 0.5, 0.0, 0.516], ["Ga", 0.6667, 0.3333, 0.516], ["Ga", 0.8333, 0.6667, 0.516], ["Ga", 0.8333, 0.1667, 0.516], ["N", 0.1667, 0.6667, 0.5015], ["N", 0.3333, 1.0, 0.5015], ["N", 0.1667, 0.1667, 0.5015], ["N", 0.3333, 0.5, 0.5015], ["N", 0.5, 0.8333, 0.5015], ["N", 0.5, 0.3333, 0.5015], ["N", 0.6667, 0.6667, 0.5015], ["N", 0.8333, 1.0, 0.5015], ["N", 0.6667, 0.1667, 0.5015], ["N", 0.8333, 0.5, 0.5015], ["N", 0.0, 0.8333, 0.5015], ["N", 1.0, 0.3333, 0.5015], ["Ga", 0.1667, 0.6667, 0.4574], ["Ga", 0.3333, 1.0, 0.4574], ["Ga", 0.1667, 0.1667, 0.4574], ["Ga", 0.3333, 0.5, 0.4574], ["Ga", 0.5, 0.8333, 0.4574], ["Ga", 0.5, 0.3333, 0.4574], ["Ga", 0.6667, 0.6667, 0.4574], ["Ga", 0.8333, 1.0, 0.4574], ["Ga", 0.6667, 0.1667, 0.4574], ["Ga", 0.8333, 0.5, 0.4574], ["Ga", 0.0, 0.8333, 0.4574], ["Ga", 1.0, 0.3333, 0.4574], ["N", 0.0, 0.5, 0.4429], ["N", 0.1667, 0.8333, 0.4429], ["N", 0.0, 0.0, 0.4429], ["N", 0.1667, 0.3333, 0.4429], ["N", 0.3333, 0.6667, 0.4429], ["N", 0.3333, 0.1667, 0.4429], ["N", 0.5, 0.5, 0.4429], ["N", 0.6667, 0.8333, 0.4429], ["N", 0.5, 0.0, 0.4429], ["N", 0.6667, 0.3333, 0.4429], ["N", 0.8333, 0.6667, 0.4429], ["N", 0.8333, 0.1667, 0.4429], ["Ga", 0.0, 0.5, 0.3988], ["Ga", 0.1667, 0.8333, 0.3988], ["Ga", 0.0, 0.0, 0.3988], ["Ga", 0.1667, 0.3333, 0.3988], ["Ga", 0.3333, 0.6667, 0.3988], ["Ga", 0.3333, 0.1667, 0.3988], ["Ga", 0.5, 0.5, 0.3988], ["Ga", 0.6667, 0.8333, 0.3988], ["Ga", 0.5, 0.0, 0.3988], ["Ga", 0.6667, 0.3333, 0.3988], ["Ga", 0.8333, 0.6667, 0.3988], ["Ga", 0.8333, 0.1667, 0.3988], ["N", 0.1667, 0.6667, 0.3843], ["N", 0.3333, 1.0, 0.3843], ["N", 0.1667, 0.1667, 0.3843], ["N", 0.3333, 0.5, 0.3843], ["N", 0.5, 0.8333, 0.3843], ["N", 0.5, 0.3333, 0.3843], ["N", 0.6667, 0.6667, 0.3843], ["N", 0.8333, 1.0, 0.3843], ["N", 0.6667, 0.1667, 0.3843], ["N", 0.8333, 0.5, 0.3843], ["N", 0.0, 0.8333, 0.3843], ["N", 1.0, 0.3333, 0.3843], ["H", 0.3333, 1.0, 0.3613], ["H", 0.1667, 0.1667, 0.3613], ["H", 0.3333, 0.5, 0.3613], ["H", 0.5, 0.8333, 0.3613], ["H", 0.6667, 0.6667, 0.3613], ["H", 0.6667, 0.1667, 0.3613], ["H", 0.8333, 0.5, 0.3613], ["H", 0.0, 0.8333, 0.3613], ["H", 1.0, 0.3333, 0.3613], ["Ga", 0.9986, 0.4984, 0.0028], ["Ga", 0.1696, 0.8361, 0.0003], ["Ga", 0.9997, 0.0013, 0.9977], ["Ga", 0.1659, 0.3327, 0.0008], ["Ga", 0.3318, 0.669, 0.9995], ["Ga", 0.3343, 0.1686, 0.9989], ["Ga", 0.4963, 0.5018, 0.0014], ["Ga", 0.6669, 0.8322, 0.9985], ["Ga", 0.4997, 0.9971, 0.9974], ["Ga", 0.6644, 0.3344, 0.0013], ["Ga", 0.8327, 0.6672, 0.0005], ["Ga", 0.8348, 0.1648, 0.0018], ["N", 0.1659, 0.6682, 0.0143], ["N", 0.3357, 0.0024, 0.0133], ["N", 0.1674, 0.1661, 0.014], ["N", 0.3304, 0.5024, 0.0147], ["N", 0.5004, 0.8323, 0.0137], ["N", 0.4966, 0.3341, 0.0148], ["N", 0.6656, 0.6652, 0.0143], ["N", 0.8334, 0.998, 0.0144], ["N", 0.6647, 0.1641, 0.0138], ["N", 0.8324, 0.501, 0.0155], ["N", 0.0019, 0.8356, 0.014], ["N", 0.0005, 0.3333, 0.0157], ["Ga", 0.1673, 0.6674, 0.0588], ["Ga", 0.3343, 0.0008, 0.058], ["Ga", 0.1668, 0.1661, 0.0581], ["Ga", 0.3328, 0.5005, 0.0587], ["Ga", 0.5006, 0.8335, 0.0579], ["Ga", 0.499, 0.3331, 0.0588], ["Ga", 0.6667, 0.6668, 0.0585], ["Ga", 0.8336, 0.9991, 0.0583], ["Ga", 0.6659, 0.1655, 0.0582], ["Ga", 0.833, 0.5004, 0.0592], ["Ga", 0.0005, 0.8341, 0.0582], ["Ga", 0.0001, 0.3331, 0.0594], ["N", 0.0, 0.5, 0.0731], ["N", 0.1667, 0.8333, 0.0731], ["N", 0.0, 0.0, 0.0731], ["N", 0.1667, 0.3333, 0.0731], ["N", 0.3333, 0.6667, 0.0731], ["N", 0.3333, 0.1667, 0.0731], ["N", 0.5, 0.5, 0.0731], ["N", 0.6667, 0.8333, 0.0731], ["N", 0.5, 0.0, 0.0731], ["N", 0.6667, 0.3333, 0.0731], ["N", 0.8333, 0.6667, 0.0731], ["N", 0.8333, 0.1667, 0.0731], ["Ga", 0.0, 0.5, 0.1172], ["Ga", 0.1667, 0.8333, 0.1172], ["Ga", 0.0, 0.0, 0.1172], ["Ga", 0.1667, 0.3333, 0.1172], ["Ga", 0.3333, 0.6667, 0.1172], ["Ga", 0.3333, 0.1667, 0.1172], ["Ga", 0.5, 0.5, 0.1172], ["Ga", 0.6667, 0.8333, 0.1172], ["Ga", 0.5, 0.0, 0.1172], ["Ga", 0.6667, 0.3333, 0.1172], ["Ga", 0.8333, 0.6667, 0.1172], ["Ga", 0.8333, 0.1667, 0.1172], ["N", 0.1667, 0.6667, 0.1317], ["N", 0.3333, 1.0, 0.1317], ["N", 0.1667, 0.1667, 0.1317], ["N", 0.3333, 0.5, 0.1317], ["N", 0.5, 0.8333, 0.1317], ["N", 0.5, 0.3333, 0.1317], ["N", 0.6667, 0.6667, 0.1317], ["N", 0.8333, 1.0, 0.1317], ["N", 0.6667, 0.1667, 0.1317], ["N", 0.8333, 0.5, 0.1317], ["N", 0.0, 0.8333, 0.1317], ["N", 1.0, 0.3333, 0.1317], ["Ga", 0.1667, 0.6667, 0.1758], ["Ga", 0.3333, 1.0, 0.1758], ["Ga", 0.1667, 0.1667, 0.1758], ["Ga", 0.3333, 0.5, 0.1758], ["Ga", 0.5, 0.8333, 0.1758], ["Ga", 0.5, 0.3333, 0.1758], ["Ga", 0.6667, 0.6667, 0.1758], ["Ga", 0.8333, 1.0, 0.1758], ["Ga", 0.6667, 0.1667, 0.1758], ["Ga", 0.8333, 0.5, 0.1758], ["Ga", 0.0, 0.8333, 0.1758], ["Ga", 1.0, 0.3333, 0.1758], ["N", 0.0, 0.5, 0.1903], ["N", 0.1667, 0.8333, 0.1903], ["N", 0.0, 0.0, 0.1903], ["N", 0.1667, 0.3333, 0.1903], ["N", 0.3333, 0.6667, 0.1903], ["N", 0.3333, 0.1667, 0.1903], ["N", 0.5, 0.5, 0.1903], ["N", 0.6667, 0.8333, 0.1903], ["N", 0.5, 0.0, 0.1903], ["N", 0.6667, 0.3333, 0.1903], ["N", 0.8333, 0.6667, 0.1903], ["N", 0.8333, 0.1667, 0.1903], ["Ga", 0.0, 0.5, 0.2345], ["Ga", 0.1667, 0.8333, 0.2345], ["Ga", 0.0, 0.0, 0.2345], ["Ga", 0.1667, 0.3333, 0.2345], ["Ga", 0.3333, 0.6667, 0.2345], ["Ga", 0.3333, 0.1667, 0.2345], ["Ga", 0.5, 0.5, 0.2345], ["Ga", 0.6667, 0.8333, 0.2345], ["Ga", 0.5, 0.0, 0.2345], ["Ga", 0.6667, 0.3333, 0.2345], ["Ga", 0.8333, 0.6667, 0.2345], ["Ga", 0.8333, 0.1667, 0.2345], ["N", 0.1667, 0.6667, 0.2489], ["N", 0.3333, 1.0, 0.2489], ["N", 0.1667, 0.1667, 0.2489], ["N", 0.3333, 0.5, 0.2489], ["N", 0.5, 0.8333, 0.2489], ["N", 0.5, 0.3333, 0.2489], ["N", 0.6667, 0.6667, 0.2489], ["N", 0.8333, 1.0, 0.2489], ["N", 0.6667, 0.1667, 0.2489], ["N", 0.8333, 0.5, 0.2489], ["N", 0.0, 0.8333, 0.2489], ["N", 1.0, 0.3333, 0.2489], ["H", 0.3333, 1.0, 0.2719], ["H", 0.1667, 0.1667, 0.2719], ["H", 0.3333, 0.5, 0.2719], ["H", 0.5, 0.8333, 0.2719], ["H", 0.6667, 0.6667, 0.2719], ["H", 0.6667, 0.1667, 0.2719], ["H", 0.8333, 0.5, 0.2719], ["H", 0.0, 0.8333, 0.2719], ["H", 1.0, 0.3333, 0.2719], ["O", 0.6383, 0.9691, 0.733], ["O", 0.2989, 0.9632, 0.8986], ["Hf", 0.6482, 0.5115, 0.7047], ["O", 0.16, 0.1518, 0.9052], ["Hf", 0.0066, 0.672, 0.9363], ["O", 0.1653, 0.4871, 0.7198], ["O", 0.1214, 0.2268, 0.8373], ["Hf", 0.7375, 0.1869, 0.8252], ["O", 0.5214, 0.1299, 0.7263], ["O", 0.1171, 0.9558, 0.8439], ["Hf", 0.8235, 0.8355, 0.9297], ["N", 0.412, 0.3691, 0.791], ["O", 0.5063, 0.0398, 0.8344], ["O", 0.0158, 0.5139, 0.6743], ["Hf", 0.4839, 0.0971, 0.8766], ["O", 0.4944, 0.7172, 0.8394], ["O", 0.8673, 0.0169, 0.9081], ["O", 0.2228, 0.2712, 0.7331], ["N", 0.0041, 0.8251, 0.909], ["Hf", 0.4816, 0.9713, 0.762], ["Hf", 0.4603, 0.5575, 0.7707], ["O", 0.54, 0.9688, 0.8958], ["O", 0.1448, 0.6717, 0.9002], ["O", 0.2478, 0.8128, 0.8414], ["Hf", 0.1155, 0.8477, 0.7559], ["O", 0.0263, 0.1984, 0.7845], ["Hf", 0.8525, 0.1212, 0.7576], ["O", 0.6825, 0.82, 0.9581], ["O", 0.702, 0.6932, 0.7267], ["Hf", 0.1626, 0.6521, 0.7031], ["O", 0.6968, 0.7799, 0.8902], ["O", 0.1778, 0.8339, 0.9562], ["O", 0.4395, 0.6437, 0.7298], ["O", 0.6513, 0.5395, 0.9099], ["Hf", 0.3186, 0.2024, 0.7635], ["O", 0.9805, 0.4936, 0.9601], ["O", 0.3128, 0.6599, 0.957], ["Hf", 0.5159, 0.3572, 0.9362], ["O", 0.2814, 0.5166, 0.7915], ["N", 0.3414, 0.844, 0.7251], ["Hf", 0.8339, 0.8518, 0.6988], ["O", 0.6648, 0.8415, 0.6754], ["O", 0.2367, 0.0359, 0.7293], ["O", 0.3811, 0.1846, 0.8469], ["Hf", 0.0108, 0.1899, 0.928], ["O", 0.4775, 0.435, 0.7333], ["Hf", 0.7989, 0.6525, 0.8207], ["O", 0.5764, 0.2744, 0.9011], ["O", 0.5036, 0.9865, 0.6738], ["Hf", 0.321, 0.4534, 0.7059], ["O", 0.6503, 0.3513, 0.6757], ["Hf", 0.5372, 0.3431, 0.8188], ["Zn", 0.2518, 0.2614, 0.87], ["Hf", 0.0779, 0.3736, 0.8113], ["O", 0.1647, 0.3373, 0.959], ["O", 0.4494, 0.1354, 0.7843], ["O", 0.8853, 0.4914, 0.9063], ["Hf", 0.3754, 0.8299, 0.925], ["O", 0.0432, 0.6481, 0.7381], ["O", 0.9342, 0.709, 0.7828], ["Hf", 0.5273, 0.6182, 0.8765], ["O", 0.4637, 0.4859, 0.9589], ["N", 0.659, 0.3398, 0.9592], ["O", 0.671, 0.051, 0.7874], ["Hf", 0.2925, 0.6874, 0.814], ["N", 0.1625, 0.0294, 0.7869], ["O", 0.4857, 0.4927, 0.6756], ["O", 0.6481, 0.6756, 0.7911], ["O", 0.9927, 0.9727, 0.6704], ["Hf", 0.038, 0.455, 0.8811], ["O", 0.7501, 0.4345, 0.7303], ["Hf", 0.8998, 0.4902, 0.7685], ["O", 0.075, 0.5549, 0.7949], ["Zn", 0.0059, 0.3337, 0.6939], ["O", 0.8399, 0.8461, 0.8296], ["O", 0.6665, 0.2929, 0.8494], ["O", 0.7528, 0.0267, 0.8416], ["O", 0.4757, 0.791, 0.7851], ["O", 0.1885, 0.827, 0.675], ["Hf", 0.3512, 0.0011, 0.6966], ["O", 0.8348, 0.9471, 0.7807], ["Hf", 0.7222, 0.4653, 0.8793], ["O", 0.925, 0.0615, 0.7198], ["Hf", 0.1245, 0.1257, 0.7004], ["N", 0.1559, 0.2999, 0.6764], ["O", 0.8152, 0.2094, 0.6742], ["Hf", 0.6572, 0.8603, 0.8116], ["N", 0.6181, 0.5197, 0.8463], ["Zn", 0.7067, 0.9651, 0.8846], ["O", 0.8753, 0.2889, 0.7318], ["O", 0.1464, 0.3955, 0.9051], ["Hf", 0.7072, 0.2513, 0.7064], ["Hf", 0.5038, 0.8184, 0.7041], ["O", 0.3434, 0.1734, 0.9551], ["O", 0.8895, 0.267, 0.904], ["Hf", 0.0965, 0.8003, 0.872], ["Hf", 0.0185, 0.0402, 0.815], ["O", 0.9289, 0.3285, 0.8447], ["O", 0.2819, 0.8568, 0.7846], ["N", 0.0082, 0.0112, 0.9551], ["O", 0.3916, 0.4214, 0.8967], ["Zn", 0.8172, 0.7805, 0.7618], ["O", 0.4764, 0.9585, 0.9568], ["O", 0.3381, 0.6623, 0.676], ["O", 0.8563, 0.6865, 0.9586], ["O", 0.734, 0.4563, 0.7965], ["O", 0.8673, 0.3009, 0.7889], ["Hf", 0.2964, 0.9984, 0.819], ["Hf", 0.315, 0.5006, 0.9332], ["O", 0.9747, 0.8576, 0.7297], ["O", 0.1851, 0.5282, 0.8461], ["O", 0.8611, 0.19, 0.9601], ["O", 0.913, 0.6281, 0.8545], ["Hf", 0.1689, 0.0136, 0.932], ["Hf", 0.8189, 0.3271, 0.9402], ["O", 0.8005, 0.6707, 0.6754], ["O", 0.2962, 0.1337, 0.6744], ["O", 0.4133, 0.6756, 0.9049]]}, "structure_after_r2scan": {"lattice_angstrom": [[9.567, 5.524, 0.0], [-9.567, 5.524, 0.0], [0.0, 0.0, 44.311]], "sites_fractional": [["Ga", 0.0011, 0.5005, 0.6335], ["Ga", 0.1676, 0.8314, 0.6335], ["Ga", 0.0001, 0.9978, 0.6294], ["Ga", 0.1646, 0.3277, 0.6344], ["Ga", 0.3329, 0.6644, 0.6336], ["Ga", 0.3295, 0.1651, 0.6326], ["Ga", 0.4976, 0.4998, 0.6337], ["Ga", 0.6665, 0.8339, 0.633], ["Ga", 0.5029, 0.9988, 0.6317], ["Ga", 0.6641, 0.3348, 0.6335], ["Ga", 0.8315, 0.6658, 0.6337], ["Ga", 0.831, 0.1716, 0.6339], ["N", 0.1684, 0.6665, 0.6186], ["N", 0.3343, 0.9994, 0.6189], ["N", 0.1659, 0.1649, 0.6173], ["N", 0.3309, 0.4975, 0.6193], ["N", 0.4998, 0.8307, 0.6186], ["N", 0.4971, 0.3329, 0.6192], ["N", 0.6652, 0.6666, 0.6189], ["N", 0.8319, 0.003, 0.6192], ["N", 0.6645, 0.1691, 0.6184], ["N", 0.8328, 0.5, 0.6195], ["N", 0.9999, 0.8282, 0.6183], ["N", 0.0007, 0.3336, 0.619], ["Ga", 0.1671, 0.6666, 0.5748], ["Ga", 0.3333, 0.9999, 0.5747], ["Ga", 0.1673, 0.1675, 0.574], ["Ga", 0.3327, 0.4995, 0.5751], ["Ga", 0.4997, 0.8325, 0.5745], ["Ga", 0.4996, 0.3334, 0.5749], ["Ga", 0.6663, 0.6665, 0.5748], ["Ga", 0.8325, 0.0009, 0.5747], ["Ga", 0.6667, 0.1675, 0.5745], ["Ga", 0.8335, 0.5001, 0.5751], ["Ga", 0.0001, 0.8316, 0.5744], ["Ga", 0.0006, 0.3335, 0.5751], ["N", 0.0, 0.5, 0.5601], ["N", 0.1667, 0.8333, 0.5601], ["N", 0.0, 0.0, 0.5601], ["N", 0.1667, 0.3333, 0.5601], ["N", 0.3333, 0.6667, 0.5601], ["N", 0.3333, 0.1667, 0.5601], ["N", 0.5, 0.5, 0.5601], ["N", 0.6667, 0.8333, 0.5601], ["N", 0.5, 0.0, 0.5601], ["N", 0.6667, 0.3333, 0.5601], ["N", 0.8333, 0.6667, 0.5601], ["N", 0.8333, 0.1667, 0.5601], ["Ga", 0.0, 0.5, 0.516], ["Ga", 0.1667, 0.8333, 0.516], ["Ga", 0.0, 0.0, 0.516], ["Ga", 0.1667, 0.3333, 0.516], ["Ga", 0.3333, 0.6667, 0.516], ["Ga", 0.3333, 0.1667, 0.516], ["Ga", 0.5, 0.5, 0.516], ["Ga", 0.6667, 0.8333, 0.516], ["Ga", 0.5, 0.0, 0.516], ["Ga", 0.6667, 0.3333, 0.516], ["Ga", 0.8333, 0.6667, 0.516], ["Ga", 0.8333, 0.1667, 0.516], ["N", 0.1667, 0.6667, 0.5015], ["N", 0.3333, 1.0, 0.5015], ["N", 0.1667, 0.1667, 0.5015], ["N", 0.3333, 0.5, 0.5015], ["N", 0.5, 0.8333, 0.5015], ["N", 0.5, 0.3333, 0.5015], ["N", 0.6667, 0.6667, 0.5015], ["N", 0.8333, 1.0, 0.5015], ["N", 0.6667, 0.1667, 0.5015], ["N", 0.8333, 0.5, 0.5015], ["N", 0.0, 0.8333, 0.5015], ["N", 1.0, 0.3333, 0.5015], ["Ga", 0.1667, 0.6667, 0.4574], ["Ga", 0.3333, 1.0, 0.4574], ["Ga", 0.1667, 0.1667, 0.4574], ["Ga", 0.3333, 0.5, 0.4574], ["Ga", 0.5, 0.8333, 0.4574], ["Ga", 0.5, 0.3333, 0.4574], ["Ga", 0.6667, 0.6667, 0.4574], ["Ga", 0.8333, 1.0, 0.4574], ["Ga", 0.6667, 0.1667, 0.4574], ["Ga", 0.8333, 0.5, 0.4574], ["Ga", 0.0, 0.8333, 0.4574], ["Ga", 1.0, 0.3333, 0.4574], ["N", 0.0, 0.5, 0.4429], ["N", 0.1667, 0.8333, 0.4429], ["N", 0.0, 0.0, 0.4429], ["N", 0.1667, 0.3333, 0.4429], ["N", 0.3333, 0.6667, 0.4429], ["N", 0.3333, 0.1667, 0.4429], ["N", 0.5, 0.5, 0.4429], ["N", 0.6667, 0.8333, 0.4429], ["N", 0.5, 0.0, 0.4429], ["N", 0.6667, 0.3333, 0.4429], ["N", 0.8333, 0.6667, 0.4429], ["N", 0.8333, 0.1667, 0.4429], ["Ga", 0.0, 0.5, 0.3988], ["Ga", 0.1667, 0.8333, 0.3988], ["Ga", 0.0, 0.0, 0.3988], ["Ga", 0.1667, 0.3333, 0.3988], ["Ga", 0.3333, 0.6667, 0.3988], ["Ga", 0.3333, 0.1667, 0.3988], ["Ga", 0.5, 0.5, 0.3988], ["Ga", 0.6667, 0.8333, 0.3988], ["Ga", 0.5, 0.0, 0.3988], ["Ga", 0.6667, 0.3333, 0.3988], ["Ga", 0.8333, 0.6667, 0.3988], ["Ga", 0.8333, 0.1667, 0.3988], ["N", 0.1667, 0.6667, 0.3843], ["N", 0.3333, 1.0, 0.3843], ["N", 0.1667, 0.1667, 0.3843], ["N", 0.3333, 0.5, 0.3843], ["N", 0.5, 0.8333, 0.3843], ["N", 0.5, 0.3333, 0.3843], ["N", 0.6667, 0.6667, 0.3843], ["N", 0.8333, 1.0, 0.3843], ["N", 0.6667, 0.1667, 0.3843], ["N", 0.8333, 0.5, 0.3843], ["N", 0.0, 0.8333, 0.3843], ["N", 1.0, 0.3333, 0.3843], ["H", 0.3333, 1.0, 0.3613], ["H", 0.1667, 0.1667, 0.3613], ["H", 0.3333, 0.5, 0.3613], ["H", 0.5, 0.8333, 0.3613], ["H", 0.6667, 0.6667, 0.3613], ["H", 0.6667, 0.1667, 0.3613], ["H", 0.8333, 0.5, 0.3613], ["H", 0.0, 0.8333, 0.3613], ["H", 1.0, 0.3333, 0.3613], ["Ga", 0.9987, 0.4985, 0.0022], ["Ga", 0.1699, 0.8367, 0.0003], ["Ga", 0.0015, 0.0026, 0.9977], ["Ga", 0.1668, 0.3334, 0.0008], ["Ga", 0.3328, 0.6692, 0.9993], ["Ga", 0.3358, 0.1694, 0.999], ["Ga", 0.4978, 0.5017, 0.0014], ["Ga", 0.6685, 0.8328, 0.9987], ["Ga", 0.5, 0.9968, 0.9974], ["Ga", 0.6662, 0.3355, 0.0018], ["Ga", 0.8347, 0.6681, 0.0005], ["Ga", 0.8354, 0.1661, 0.0011], ["N", 0.1666, 0.6683, 0.0142], ["N", 0.3366, 0.0029, 0.0134], ["N", 0.1692, 0.1677, 0.0141], ["N", 0.3319, 0.5031, 0.0146], ["N", 0.5012, 0.8323, 0.0137], ["N", 0.4976, 0.3344, 0.0151], ["N", 0.667, 0.6653, 0.0144], ["N", 0.8347, 0.9998, 0.0143], ["N", 0.6653, 0.164, 0.0138], ["N", 0.8344, 0.5025, 0.0158], ["N", 0.003, 0.8366, 0.0142], ["N", 0.0012, 0.334, 0.0155], ["Ga", 0.1671, 0.6673, 0.0585], ["Ga", 0.3344, 0.0009, 0.0579], ["Ga", 0.1669, 0.1662, 0.0581], ["Ga", 0.3329, 0.5006, 0.0586], ["Ga", 0.5006, 0.8335, 0.0578], ["Ga", 0.499, 0.3331, 0.0588], ["Ga", 0.6669, 0.6668, 0.0584], ["Ga", 0.8338, 0.9996, 0.0581], ["Ga", 0.666, 0.1653, 0.0581], ["Ga", 0.8334, 0.5008, 0.0591], ["Ga", 0.0006, 0.8344, 0.0581], ["Ga", 0.0003, 0.3332, 0.0591], ["N", 0.0, 0.5, 0.0731], ["N", 0.1667, 0.8333, 0.0731], ["N", 0.0, 0.0, 0.0731], ["N", 0.1667, 0.3333, 0.0731], ["N", 0.3333, 0.6667, 0.0731], ["N", 0.3333, 0.1667, 0.0731], ["N", 0.5, 0.5, 0.0731], ["N", 0.6667, 0.8333, 0.0731], ["N", 0.5, 0.0, 0.0731], ["N", 0.6667, 0.3333, 0.0731], ["N", 0.8333, 0.6667, 0.0731], ["N", 0.8333, 0.1667, 0.0731], ["Ga", 0.0, 0.5, 0.1172], ["Ga", 0.1667, 0.8333, 0.1172], ["Ga", 0.0, 0.0, 0.1172], ["Ga", 0.1667, 0.3333, 0.1172], ["Ga", 0.3333, 0.6667, 0.1172], ["Ga", 0.3333, 0.1667, 0.1172], ["Ga", 0.5, 0.5, 0.1172], ["Ga", 0.6667, 0.8333, 0.1172], ["Ga", 0.5, 0.0, 0.1172], ["Ga", 0.6667, 0.3333, 0.1172], ["Ga", 0.8333, 0.6667, 0.1172], ["Ga", 0.8333, 0.1667, 0.1172], ["N", 0.1667, 0.6667, 0.1317], ["N", 0.3333, 1.0, 0.1317], ["N", 0.1667, 0.1667, 0.1317], ["N", 0.3333, 0.5, 0.1317], ["N", 0.5, 0.8333, 0.1317], ["N", 0.5, 0.3333, 0.1317], ["N", 0.6667, 0.6667, 0.1317], ["N", 0.8333, 1.0, 0.1317], ["N", 0.6667, 0.1667, 0.1317], ["N", 0.8333, 0.5, 0.1317], ["N", 0.0, 0.8333, 0.1317], ["N", 1.0, 0.3333, 0.1317], ["Ga", 0.1667, 0.6667, 0.1758], ["Ga", 0.3333, 1.0, 0.1758], ["Ga", 0.1667, 0.1667, 0.1758], ["Ga", 0.3333, 0.5, 0.1758], ["Ga", 0.5, 0.8333, 0.1758], ["Ga", 0.5, 0.3333, 0.1758], ["Ga", 0.6667, 0.6667, 0.1758], ["Ga", 0.8333, 1.0, 0.1758], ["Ga", 0.6667, 0.1667, 0.1758], ["Ga", 0.8333, 0.5, 0.1758], ["Ga", 0.0, 0.8333, 0.1758], ["Ga", 1.0, 0.3333, 0.1758], ["N", 0.0, 0.5, 0.1903], ["N", 0.1667, 0.8333, 0.1903], ["N", 0.0, 0.0, 0.1903], ["N", 0.1667, 0.3333, 0.1903], ["N", 0.3333, 0.6667, 0.1903], ["N", 0.3333, 0.1667, 0.1903], ["N", 0.5, 0.5, 0.1903], ["N", 0.6667, 0.8333, 0.1903], ["N", 0.5, 0.0, 0.1903], ["N", 0.6667, 0.3333, 0.1903], ["N", 0.8333, 0.6667, 0.1903], ["N", 0.8333, 0.1667, 0.1903], ["Ga", 0.0, 0.5, 0.2345], ["Ga", 0.1667, 0.8333, 0.2345], ["Ga", 0.0, 0.0, 0.2345], ["Ga", 0.1667, 0.3333, 0.2345], ["Ga", 0.3333, 0.6667, 0.2345], ["Ga", 0.3333, 0.1667, 0.2345], ["Ga", 0.5, 0.5, 0.2345], ["Ga", 0.6667, 0.8333, 0.2345], ["Ga", 0.5, 0.0, 0.2345], ["Ga", 0.6667, 0.3333, 0.2345], ["Ga", 0.8333, 0.6667, 0.2345], ["Ga", 0.8333, 0.1667, 0.2345], ["N", 0.1667, 0.6667, 0.2489], ["N", 0.3333, 1.0, 0.2489], ["N", 0.1667, 0.1667, 0.2489], ["N", 0.3333, 0.5, 0.2489], ["N", 0.5, 0.8333, 0.2489], ["N", 0.5, 0.3333, 0.2489], ["N", 0.6667, 0.6667, 0.2489], ["N", 0.8333, 1.0, 0.2489], ["N", 0.6667, 0.1667, 0.2489], ["N", 0.8333, 0.5, 0.2489], ["N", 0.0, 0.8333, 0.2489], ["N", 1.0, 0.3333, 0.2489], ["H", 0.3333, 1.0, 0.2719], ["H", 0.1667, 0.1667, 0.2719], ["H", 0.3333, 0.5, 0.2719], ["H", 0.5, 0.8333, 0.2719], ["H", 0.6667, 0.6667, 0.2719], ["H", 0.6667, 0.1667, 0.2719], ["H", 0.8333, 0.5, 0.2719], ["H", 0.0, 0.8333, 0.2719], ["H", 1.0, 0.3333, 0.2719], ["O", 0.6455, 0.9732, 0.7329], ["O", 0.3078, 0.971, 0.8985], ["Hf", 0.656, 0.514, 0.7045], ["O", 0.1648, 0.1564, 0.9054], ["Hf", 0.0112, 0.6746, 0.936], ["O", 0.177, 0.4947, 0.7207], ["O", 0.131, 0.2341, 0.8367], ["Hf", 0.7489, 0.1966, 0.8245], ["O", 0.5284, 0.1365, 0.7266], ["O", 0.1253, 0.9638, 0.8435], ["Hf", 0.8283, 0.8374, 0.9299], ["N", 0.4213, 0.3759, 0.791], ["O", 0.5148, 0.0452, 0.8343], ["O", 0.0218, 0.515, 0.6747], ["Hf", 0.4951, 0.1018, 0.8765], ["O", 0.5079, 0.7273, 0.8397], ["O", 0.8692, 0.0189, 0.909], ["O", 0.2298, 0.2751, 0.7328], ["N", 0.0103, 0.829, 0.9091], ["Hf", 0.4916, 0.9786, 0.7623], ["Hf", 0.4695, 0.5648, 0.7709], ["O", 0.5465, 0.9706, 0.8958], ["O", 0.154, 0.6796, 0.9004], ["O", 0.2554, 0.8205, 0.8413], ["Hf", 0.1281, 0.8575, 0.7555], ["O", 0.0312, 0.2042, 0.7844], ["Hf", 0.8607, 0.1245, 0.7566], ["O", 0.6876, 0.8207, 0.9585], ["O", 0.7124, 0.6946, 0.7271], ["Hf", 0.1691, 0.6553, 0.7033], ["O", 0.7007, 0.7807, 0.8907], ["O", 0.1792, 0.8361, 0.9568], ["O", 0.4512, 0.6484, 0.7295], ["O", 0.66, 0.5402, 0.9103], ["Hf", 0.3405, 0.2161, 0.7616], ["O", 0.9769, 0.4933, 0.96], ["O", 0.3156, 0.66, 0.957], ["Hf", 0.5209, 0.3575, 0.9357], ["O", 0.2925, 0.5237, 0.7921], ["N", 0.3487, 0.8483, 0.7253], ["Hf", 0.8413, 0.8534, 0.6987], ["O", 0.6714, 0.8432, 0.6757], ["O", 0.2465, 0.042, 0.7288], ["O", 0.391, 0.1921, 0.8477], ["Hf", 0.0149, 0.1944, 0.9273], ["O", 0.4843, 0.4349, 0.7334], ["Hf", 0.8063, 0.6613, 0.8207], ["O", 0.5975, 0.2767, 0.9026], ["O", 0.5135, 0.9929, 0.6738], ["Hf", 0.328, 0.4567, 0.706], ["O", 0.6559, 0.3535, 0.6756], ["Hf", 0.5468, 0.3494, 0.8185], ["Zn", 0.2605, 0.264, 0.8697], ["Hf", 0.0886, 0.3811, 0.8107], ["O", 0.1672, 0.3403, 0.9592], ["O", 0.465, 0.1479, 0.7851], ["O", 0.8951, 0.4964, 0.9058], ["Hf", 0.3798, 0.8312, 0.9241], ["O", 0.0525, 0.6553, 0.7383], ["O", 0.9463, 0.7183, 0.7832], ["Hf", 0.5329, 0.6222, 0.8761], ["O", 0.4667, 0.4833, 0.9592], ["N", 0.6629, 0.3452, 0.9601], ["O", 0.6823, 0.0595, 0.787], ["Hf", 0.298, 0.6954, 0.8134], ["N", 0.1779, 0.0415, 0.7863], ["O", 0.4936, 0.4966, 0.6758], ["O", 0.6559, 0.6824, 0.7912], ["O", 0.0003, 0.9752, 0.6705], ["Hf", 0.048, 0.4608, 0.8807], ["O", 0.7593, 0.4383, 0.7302], ["Hf", 0.9094, 0.5013, 0.7689], ["O", 0.088, 0.5663, 0.7949], ["Zn", 0.0137, 0.3367, 0.6939], ["O", 0.8482, 0.8545, 0.8297], ["O", 0.6743, 0.2978, 0.8495], ["O", 0.7622, 0.0361, 0.8414], ["O", 0.4838, 0.7988, 0.7852], ["O", 0.1962, 0.8302, 0.675], ["Hf", 0.3594, 0.005, 0.6963], ["O", 0.8443, 0.9525, 0.7803], ["Hf", 0.7321, 0.4714, 0.879], ["O", 0.9313, 0.0629, 0.7195], ["Hf", 0.1317, 0.1266, 0.7009], ["N", 0.163, 0.3029, 0.6767], ["O", 0.8204, 0.2107, 0.6739], ["Hf", 0.6665, 0.8691, 0.8114], ["N", 0.6267, 0.5254, 0.8464], ["Zn", 0.7138, 0.967, 0.8836], ["O", 0.8836, 0.2905, 0.731], ["O", 0.154, 0.4002, 0.9048], ["Hf", 0.7155, 0.2547, 0.706], ["Hf", 0.5105, 0.822, 0.7043], ["O", 0.3477, 0.1751, 0.9556], ["O", 0.8977, 0.2713, 0.9031], ["Hf", 0.1032, 0.8075, 0.8714], ["Hf", 0.0291, 0.0478, 0.814], ["O", 0.9394, 0.3362, 0.8442], ["O", 0.2928, 0.8672, 0.7845], ["N", 0.0132, 0.0148, 0.9552], ["O", 0.3997, 0.4237, 0.8971], ["Zn", 0.8289, 0.7864, 0.7617], ["O", 0.4766, 0.9581, 0.9568], ["O", 0.3453, 0.6653, 0.676], ["O", 0.8626, 0.6899, 0.9589], ["O", 0.7437, 0.4661, 0.7967], ["O", 0.8786, 0.3138, 0.7884], ["Hf", 0.3055, 0.008, 0.819], ["Hf", 0.3204, 0.502, 0.9332], ["O", 0.9861, 0.8659, 0.7293], ["O", 0.1954, 0.5366, 0.846], ["O", 0.861, 0.195, 0.9596], ["O", 0.9196, 0.6369, 0.8547], ["Hf", 0.1738, 0.017, 0.9318], ["Hf", 0.8154, 0.3274, 0.9384], ["O", 0.8079, 0.6729, 0.6754], ["O", 0.3033, 0.1369, 0.6742], ["O", 0.4191, 0.6773, 0.9053]]}, "definitions": "The barrier for holes is the channel's valence edge less the insulator's, and that for electrons is the insulator's conduction edge less the channel's. By our own rule, the glass's valence edge passes over one filled level for every 20 anions, which in oxides usually puts it 0.2 to 0.7 eV under the highest, and with nitrogen can put it further. Its conduction edge passes over up to as many empty levels that are spread over fewer than ten atoms.", "run_times": ["r²SCAN and HSE06 on the channel's crystal (4 atoms): 11 s on 16 vCPUs (Intel Xeon).", "melt, quench and vibrations of the glass with PET-MAD, 6 runs (104 atoms): 1,838 to 2,711 s each on 4 vCPUs (AMD EPYC).", "r²SCAN relaxation of the glass in the DFT code, 6 runs (104 atoms): 226 to 675 s each on 16 vCPUs (AMD EPYC, Intel Xeon).", "levels of the glass in the DFT code, once with HSE06 and twice with dielectric-dependent PBE0, 6 runs (104 atoms): 447 to 1,180 s each on 16 vCPUs (AMD EPYC, Intel Xeon).", "melt and quench of the insulator on the channel with PET-MAD, 10 runs (286 atoms): 739 to 1,872 s each on 16 vCPUs (AMD EPYC, Intel Xeon).", "r²SCAN relaxation of the stack in the DFT code, 10 runs (376 atoms): 419 to 1,129 s each on 16 vCPUs (AMD EPYC, Intel Xeon)."]}